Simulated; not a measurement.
{"formula": "MgNi2Cu", "space_group": "I4/mmm", "property": "electric field gradients and quadrupole couplings", "method": {"name": "r²SCAN", "program": "our DFT code", "known_error": "In our tests on 74 crystals, 83 quadrupole couplings of various elements lay typically 10% from the measured ones, and within 25% four times in five, though small ones can be far off."}, "notes": ["The gradients are for atoms at rest. Vzz is the tensor's principal value of largest size. A coupling is the size of eQVzz/h, for the isotope's tabulated quadrupole moment Q (Stone, IAEA, INDC(NDS)-0833, 2021).", "The gradient at Ni is less sure than the known error says. In our repeats of gradients over 0.3 × 10²¹ V/m² that passed our other checks, our DFT code's and VASP's sizes differed by over a quarter at 17 of 48 sites of Ni and 12 of 44 of Ir, against 4% of all others."], "caution": "Some of these results are doubtful; see the notes after them.", "structure": {"cell": {"a": 3.705, "c": 7.014}, "sites": [["Mg", "2a", 0, 0, 0], ["Ni", "4d", 0, 0.5, 0.25], ["Cu", "2b", 0, 0, 0.5]], "relaxed_in": "r²SCAN", "starting_structure": "a calculated one from the Alexandria database"}, "values": {"sites": {"Mg": {"Vzz_1e21_V_per_m2": -0.34, "asymmetry": 0.0, "isotope": "25Mg", "quadrupole_coupling_size_MHz": 1.62, "highest_NQR_line_MHz": 0.487}, "Ni": {"Vzz_1e21_V_per_m2": 1.11, "asymmetry": 0.0, "isotope": "61Ni", "quadrupole_coupling_size_MHz": 4.34, "highest_NQR_line_MHz": 2.17}, "Cu": {"Vzz_1e21_V_per_m2": -2.4, "asymmetry": 0.0, "Vzz_axis": "along c", "isotope": "63Cu", "quadrupole_coupling_size_MHz": 12.8, "highest_NQR_line_MHz": 6.39}}}, "ground_state": {"method": "r²SCAN", "program": "our DFT code", "energy_above_hull_meV_per_atom": 122, "magnetic_order": "none"}, "notes_on_the_results": {"notes": ["By Löwdin's projections, Cu's d orbitals hold 9.79 electrons, and dxy + dx²−y² − (dxz + dyz)/2 − dz² is +0.02, with z along the axis of Vzz. These counts move charge from anions to cations, so they compare only between sites with like neighbours, and to about 0.03 electron. A positive imbalance makes Vzz more positive, but uneven p orbitals, which aren't counted, often outweigh it.", "At Mg and Ni, a coarser mesh of k-points may change the gradient by up to a quarter, or by 0.04 × 10²¹ V/m² where it is small."]}, "run_times": {"this_property": ["Our DFT code, r²SCAN single point with electric field gradients (4 atoms, 21,296 k-points): 35 s on 16 vCPUs (Intel Xeon).", "Our DFT code, r²SCAN single point with electric field gradients (4 atoms, 8,192 k-points): 53 s on 4 vCPUs (Intel Xeon).", "Our DFT code, r²SCAN single point (4 atoms, 4,500 k-points): 62 s on 4 vCPUs (Intel Xeon).", "Together these used 17 vCPU-minutes."]}}